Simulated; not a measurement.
{"formula": "BiMn(AsO4)2", "space_group": "Imm2", "property": "magnetic ground state among collinear orders", "method": {"name": "r²SCAN", "program": "dft", "known_error": "On oxides and halides that come out as metals without a U in our tests, it told rightly whether a magnet has a net moment or is an antiferromagnet in 25 of 44, and gave moments to 32 of 38 that have no magnetic order. Its competing phases and elements may have used any of our builds. Put on one zero, their energies agreed within 0.13 meV per atom in nine of ten, but about one magnetic run in fifty ended in another state."}, "notes": ["The moments are spins alone, and a site's is that within a sphere whose radius is about 0.4 of its atom's shortest bond.", "The values with spin–orbit coupling rest on a further run, with no atom moved and the spins started along c. All the others leave it out.", "Plain r²SCAN's moments in the antiferromagnetic metals that we tested were about right where the measured ones are large, but 1 to 2 μB too high where those are about 2 μB or less. Plain r²SCAN also gives moments, small or large, to many metals that have no magnetic order.", "Without a U, r²SCAN can turn an insulating oxide or halide with moments into a metal."], "caution": "Some of these results are doubtful; see the notes after them.", "values": {"magnetic_order": "antiferromagnetic", "kind_of_order_is_decided_in_this_method": true, "net_moment_μB_per_formula_unit": 0.0, "site_moments_μB": {"Mn": [3.98, -3.98]}, "with_spin_orbit": {"sizes_of_spin_moments_μB": {"Mn": 3.99}}, "without_it_on_the_same_k_points": {"sizes_of_spin_moments_μB": {"Mn": 3.98}}, "list_of_orders": [{"order": "the ground state's order (spins opposed in all of the Mn–Mn pairs at 5.83 Å, none at 6.33 Å and none at 6.87 Å)", "energy_meV_per_magnetic_atom": -1.8}, {"order": "parallel spins", "energy_meV_per_magnetic_atom": 0}, {"order": "spins opposed in half of the Mn–Mn pairs at 5.83 Å, all at 6.33 Å and none at 6.87 Å", "energy_meV_per_magnetic_atom": 3.1}, {"order": "spins opposed in half of the Mn–Mn pairs at 5.83 Å, all at 6.33 Å and all at 6.87 Å", "energy_meV_per_magnetic_atom": 70}]}, "structure": {"cell": {"a": 6.866, "b": 6.992, "c": 6.33}, "sites": [["Bi", "2a", 0, 0, 0], ["Mn", "2b", 0, 0.5, 0.2185], ["As", "2a", 0, 0, 0.4941], ["As", "2b", 0, 0.5, 0.7433], ["O", "4c", 0.1901, 0, 0.6696], ["O", "4c", 0.3204, 0, 0.064], ["O", "4d", 0, 0.1869, 0.3232], ["O", "4d", 0, 0.3235, 0.9276]], "relaxed_in": "r²SCAN", "starting_structure": "a calculated one from the Alexandria database"}, "ground_state": {"method": "r²SCAN", "program": "dft", "energy_above_hull_meV_per_atom": 169}, "notes_on_the_results": {"notes": ["By their coarse meshes of k-points, the list's energies can be several meV off.", "In r²SCAN+U the crystal comes out ferromagnetic instead.", "The crystal's relaxation began in space group I-4m2 with 12 atoms in the primitive cell, and didn't keep that symmetry.", "Spins are opposed in all of the Mn–Mn pairs at 5.83 Å and in none at 6.33 Å. The spins form alternating (010) layers, 3.5 Å apart. In the usual tetragonal axes of the undistorted crystal, they are (100) layers.", "This is the lowest state found from 14 collinear starts. The list's distances and energies, per Mn, are from rougher runs with fewer k-points, on one structure close to the final one. With the two compared states relaxed and with the full k-points, this state lies 7.5 meV per Mn below parallel spins. The list leaves out further states, from +73 up.", "The starting structure's symmetry leaves electrons in a partly filled degenerate level, so strains that split it were tried too, and led to this state. Parallel spins weren't found with the same distortion, so the small difference between the two may hold more than a coupling of the spins.", "The ground state's Fermi level lies about 0.4 eV below a gap of about 3.1 eV, with 2 holes between them for every 24 atoms."]}}